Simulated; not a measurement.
{"material": "amorphous B₇₉H₁₄C₇ at 1.928 g/cm³", "family": "covalent amorphous films", "design": {"base": "B", "second": "H", "second_percent": 14, "third": "C", "third_percent": 7, "fourth": null, "fourth_percent": 0, "packing": 82}, "nominal_atomic_percent": {"B": 79.0, "C": 7.0, "H": 14.0}, "method": "One cell of this glass, which learned potentials quenched from the melt and DFT then relaxed. One cell's values scatter about the glass's. Springs hindered gas molecules from forming while it was hot, and where there is Si they also hinder any O from bonding to C or H. The density is an input. So fast a quench leaves far more dangling bonds than a real film has, and the composition may really crystallise or unmix. VASP then calculated the cells in r²SCAN+rVV10 at one k-point, without spin. A cell counts as relaxed if no force is over 0.15 eV/Å. A learned potential proposes how the ions follow a strain or a field, and directions in which it slides are pinned. That can leave one cell's modulus a fifth too high. The moduli are Voigt's averages, an upper bound. Neighbours are counted within 0.4 Å of the sum of their covalent radii but not across four-membered rings, and their means are over the atoms other than hydrogen. The mean bond length averages each kind of bond's median, and leaves out bonds to hydrogen. The formation energy is from the elements' crystals and molecules, whose runs had their own cutoff and k-meshes, with no correction. The electrons' responses are plain r²SCAN's. The spectrum is of independent electrons on a finer mesh, with the empty bands raised by HSE06's shift. The index is at 633 nm, from ε∞ in a finite field, with that spectrum's dispersion. A defect's absorption can pull a cell's index below √ε∞.", "check_against_measurements": {"summary": "Against measurements on deposited films, at their measured densities, this method's mean error, and its root-mean-square error in a change, were: Young's modulus 15% high and 31% (9 cases, and 4 with no value); index 31% high and 76% (10 cases, and 7 with no value); dielectric constant κ 4% low and 23% (13 cases, and 1 with no value). Over amorphous materials of all sorts, they were 1% high and 2% for 50 bond lengths, and 1% high and 13% for 53 coordination numbers. The index did no better than predicting no change. No formation energy or thermal conductivity was compared.", "properties": {"Young's modulus": {"bar": "missed, with an error in a change of 31%, against a bar of 22% and 143% for predicting no change", "least_change_taken_as_resolved": "37%"}, "dielectric constant κ": {"bar": "missed, with an error in a change of 23%, against a bar of 15% and 40% for predicting no change", "least_change_taken_as_resolved": "27%"}, "mean bond length": {"bar": "missed, with an error in a change of 2.7% among films, against a bar of 2% and 22% for predicting no change", "least_change_taken_as_resolved": "4%"}, "mean coordination number": {"bar": "missed, with an error in a change of 13% (15% among films), against a bar of 10% and 69% for predicting no change", "least_change_taken_as_resolved": "17%"}}, "failed": {"refractive index": "an error in a change of 76%, against a bar of 3.5% and 18% for predicting no change"}}, "atoms_in_the_cell": {"B": 90, "C": 8, "H": 16}, "density_g_per_cm3": 1.928, "youngs_modulus_gpa": 204.358, "mean_coordination": 5.602, "mean_bond_length_angstrom": 1.771, "formation_energy_ev_per_atom": 0.202, "pressure_gpa": -2.466, "bulk_modulus_gpa": 110.486, "shear_modulus_gpa": 85.74, "hse06_gap_between_levels_at_gamma_ev": 0.995, "failures": ["It gave no response to a field. Its Born charges missed their sum rule by over 0.1 e an atom, as a stalled run's can, and it is left out."], "structure_from_the_learned_potential": {"cubic_cell_side_angstrom": 9.777, "positions_angstrom": {"B": [[2.665, 5.552, 5.906], [8.579, 5.51, 4.204], [5.139, 9.531, 9.733], [2.871, 2.383, 6.252], [4.315, 3.261, 6.508], [2.273, 5.789, 1.281], [4.875, 1.329, 4.093], [4.189, 3.722, 8.18], [4.559, 4.107, 2.291], [1.865, 1.437, 7.366], [7.182, 2.748, 6.394], [4.808, 8.184, 3.662], [2.491, 7.605, 1.167], [4.956, 6.509, 0.524], [6.852, 0.06, 7.45], [4.372, 6.52, 3.613], [6.067, 0.614, 5.238], [2.689, 7.059, 7.155], [4.647, 9.398, 4.981], [7.322, 9.675, 4.151], [6.497, 6.136, 1.451], [3.832, 3.988, 3.848], [1.275, 7.806, 4.554], [5.43, 6.744, 5.0], [8.362, 6.518, 2.91], [4.28, 2.345, 1.472], [4.562, 3.62, 0.493], [0.14, 3.588, 6.274], [6.478, 8.58, 2.796], [7.173, 4.596, 6.837], [1.285, 6.488, 8.112], [4.376, 0.925, 2.35], [4.337, 1.024, 8.823], [9.683, 2.849, 4.691], [3.643, 8.956, 6.534], [1.547, 2.363, 8.868], [0.156, 4.612, 4.845], [2.86, 4.14, 6.906], [5.848, 0.134, 1.524], [6.175, 5.631, 7.769], [6.478, 3.986, 5.326], [0.804, 7.925, 0.849], [3.434, 2.512, 9.422], [0.6, 6.397, 1.714], [1.268, 7.86, 2.461], [5.885, 3.199, 1.549], [3.996, 2.614, 4.808], [5.053, 4.947, 9.197], [0.627, 0.387, 3.733], [8.482, 3.542, 7.289], [2.189, 5.11, 9.577], [2.809, 9.368, 4.91], [6.29, 4.622, 2.418], [7.252, 0.488, 2.486], [7.219, 8.075, 7.141], [4.587, 8.924, 2.087], [6.798, 1.516, 3.875], [6.897, 4.492, 0.748], [1.986, 8.318, 5.988], [4.274, 5.457, 5.069], [6.429, 5.922, 9.503], [5.248, 6.764, 6.857], [7.238, 4.481, 3.862], [1.385, 5.772, 4.661], [1.279, 6.769, 6.091], [2.058, 1.31, 5.015], [2.418, 3.842, 8.561], [3.796, 9.67, 3.538], [1.994, 0.074, 6.459], [7.298, 5.59, 5.362], [4.948, 5.834, 2.2], [4.611, 8.087, 8.953], [6.152, 8.534, 4.676], [2.044, 6.422, 2.902], [3.907, 5.158, 0.944], [6.454, 8.718, 8.619], [7.672, 2.785, 4.58], [4.044, 8.06, 0.73], [3.421, 0.727, 7.419], [1.49, 3.131, 7.214], [4.945, 1.833, 7.408], [2.942, 5.465, 4.097], [8.933, 7.463, 7.802], [6.703, 7.261, 5.767], [2.635, 0.987, 8.982], [8.782, 2.301, 6.08], [7.331, 7.188, 8.632], [8.973, 5.134, 6.424], [1.403, 6.594, 0.087], [5.958, 1.677, 2.35]], "C": [[0.469, 8.69, 3.549], [6.31, 1.349, 6.707], [4.131, 7.698, 7.492], [8.826, 3.905, 3.735], [7.367, 7.35, 2.127], [4.918, 3.992, 5.244], [0.837, 1.689, 4.204], [0.045, 6.353, 7.111]], "H": [[8.309, 0.604, 1.939], [7.277, 0.038, 8.756], [9.035, 1.18, 6.377], [2.191, 0.146, 9.688], [8.371, 9.507, 4.65], [7.902, 4.029, 0.312], [9.447, 8.505, 8.079], [7.891, 7.839, 1.302], [7.896, 9.223, 6.85], [9.193, 8.443, 3.408], [8.531, 7.063, 9.084], [9.281, 5.801, 1.877], [9.093, 3.729, 2.695], [8.709, 3.372, 8.441], [0.091, 8.796, 0.486], [0.584, 2.324, 9.561]]}}, "structure_relaxed_by_dft": {"cubic_cell_side_angstrom": 9.777, "positions_angstrom": {"B": [[2.682, 5.519, 5.89], [8.589, 5.55, 4.201], [5.192, 9.566, 9.681], [2.883, 2.394, 6.276], [4.342, 3.291, 6.487], [2.279, 5.748, 1.207], [4.864, 1.29, 4.083], [4.245, 3.758, 8.138], [4.594, 4.139, 2.307], [1.881, 1.471, 7.354], [7.176, 2.733, 6.356], [4.823, 8.163, 3.671], [2.473, 7.657, 1.114], [4.937, 6.546, 0.577], [6.865, 0.056, 7.428], [4.371, 6.482, 3.626], [6.075, 0.603, 5.226], [2.691, 7.042, 7.251], [4.642, 9.411, 4.994], [7.328, 9.636, 4.15], [6.507, 6.163, 1.397], [3.922, 4.091, 3.843], [1.276, 7.761, 4.653], [5.364, 6.847, 4.952], [8.357, 6.531, 2.892], [4.305, 2.324, 1.487], [4.596, 3.639, 0.555], [0.122, 3.611, 6.325], [6.467, 8.575, 2.785], [7.126, 4.53, 6.838], [1.291, 6.309, 8.167], [4.383, 0.909, 2.377], [4.321, 1.044, 8.791], [9.694, 2.861, 4.7], [3.722, 9.045, 6.532], [1.561, 2.439, 8.847], [0.152, 4.683, 4.901], [2.891, 4.124, 6.867], [5.822, 0.117, 1.516], [5.898, 5.422, 7.676], [6.501, 3.927, 5.244], [0.751, 7.937, 0.884], [3.476, 2.578, 9.411], [0.608, 6.369, 1.735], [1.296, 7.825, 2.484], [5.9, 3.187, 1.622], [4.021, 2.507, 4.91], [5.071, 4.947, 9.269], [0.639, 0.372, 3.78], [8.447, 3.479, 7.303], [2.033, 5.221, 9.417], [2.799, 9.317, 4.93], [6.341, 4.634, 2.383], [7.252, 0.472, 2.473], [7.258, 8.101, 7.105], [4.587, 8.9, 2.116], [6.862, 1.501, 3.858], [6.699, 4.437, 0.581], [1.987, 8.299, 6.082], [4.303, 5.495, 5.127], [6.389, 5.978, 9.414], [4.969, 6.565, 6.733], [7.279, 4.489, 3.833], [1.371, 5.86, 4.71], [1.294, 6.751, 6.232], [2.025, 1.3, 5.09], [2.438, 3.904, 8.513], [3.761, 9.587, 3.551], [2.0, 0.075, 6.454], [7.324, 5.559, 5.4], [5.001, 5.843, 2.224], [4.6, 8.144, 8.92], [6.15, 8.518, 4.694], [2.093, 6.366, 2.829], [3.907, 5.167, 1.008], [6.489, 8.749, 8.652], [7.735, 2.762, 4.566], [4.046, 8.079, 0.716], [3.41, 0.766, 7.411], [1.5, 3.178, 7.209], [4.974, 1.874, 7.344], [2.898, 5.401, 4.12], [8.941, 7.485, 7.822], [6.683, 7.217, 5.79], [2.651, 1.068, 9.008], [8.797, 2.299, 6.07], [7.372, 7.279, 8.657], [8.931, 5.104, 6.519], [1.376, 6.631, 0.124], [5.976, 1.645, 2.366]], "C": [[0.529, 8.651, 3.595], [6.331, 1.34, 6.692], [4.096, 7.75, 7.477], [8.898, 3.963, 3.752], [7.382, 7.369, 2.094], [4.925, 3.958, 5.16], [0.847, 1.696, 4.201], [0.017, 6.309, 7.189]], "H": [[8.306, 0.596, 1.919], [7.312, 0.021, 8.75], [9.09, 1.187, 6.378], [2.221, 0.239, 9.743], [8.383, 9.474, 4.655], [7.608, 3.898, 0.036], [9.494, 8.529, 8.025], [7.927, 7.875, 1.287], [7.918, 9.197, 6.791], [9.249, 8.406, 3.478], [8.52, 7.306, 9.188], [9.308, 5.752, 1.817], [9.23, 3.841, 2.721], [8.632, 3.182, 8.436], [0.02, 8.802, 0.546], [0.62, 2.4, 9.573]]}}, "run_times": ["melt and quenches on learned NEPs in LAMMPS, and an anneal on PET-MAD-S 1.6, 6 runs (110 to 114 atoms): 3,491 to 8,205 s each on 4 vCPUs (AMD EPYC, Intel Xeon).", "r²SCAN+rVV10 relaxation in VASP, 6 runs (110 to 114 atoms): 528 to 1,628 s each on 16 vCPUs (AMD EPYC, Intel Xeon).", "r²SCAN response to a field in VASP, 4 runs (110 to 114 atoms): 520 to 1,896 s each on 16 vCPUs (AMD EPYC, Intel Xeon).", "r²SCAN+rVV10 force constants in VASP, 3 runs (110 to 114 atoms): 447 to 524 s each on 16 vCPUs (AMD EPYC, Intel Xeon).", "r²SCAN+rVV10 elastic constants in VASP, 5 runs (110 to 114 atoms): 526 to 1,509 s each on 16 vCPUs (AMD EPYC, Intel Xeon).", "HSE06 levels in VASP, 4 runs (110 to 114 atoms): 58 to 161 s each on 16 vCPUs (AMD EPYC).", "r²SCAN optical spectrum in VASP, 4 runs (110 to 114 atoms): 211 to 456 s each on 16 vCPUs (AMD EPYC, Intel Xeon).", "a step, with no result: 3,295 s on 16 vCPUs (AMD EPYC).", "r²SCAN+rVV10 elastic constants in VASP, with no result: 338 s on 16 vCPUs (AMD EPYC)."]}